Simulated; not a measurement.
{"material": "In₀.₀₆₂₅Al₀.₃₁₂₅Ga₀.₆₂₅N/Al₀.₁₂₅Ga₀.₈₇₅N on GaN(0001)", "family": "junctions of wurtzite nitrides and oxides", "design": {"substrate": "GaN", "face": "0001", "first": "In0.0625Al0.3125Ga0.625N", "second": "Al0.125Ga0.875N"}, "junction": "In₀.₀₆₂₅Al₀.₃₁₂₅Ga₀.₆₂₅N/Al₀.₁₂₅Ga₀.₈₇₅N on GaN(0001)", "substrate": "GaN", "face": "0001", "method": "VASP. Each layer is strained to the substrate's lattice and relaxed in r²SCAN+rVV10. Its band edges are HSE06's, plus the shift that spin–orbit coupling gives the valence edge in r²SCAN. A superlattice of the two, relaxed in r²SCAN, lines them up. An alloy's conduction edge is the centre of its lowest unfolded valley.", "check_against_measurements": {"summary": "Against ten measured wurtzite junctions, all with GaN or ZnO as one side, changes in the barrier for holes were worse than predicting none. That comes from ScAlN on GaN, which missed a second-hand value (Jin et al., 2020, as quoted by Lonergan et al., 2026) by 0.79 eV. Our DFT code gives the same barrier within 0.01, and the cause is unchecked. Scandium was left out of these rules after that was seen. The other nine missed by 0.07 on average, where their measured barriers average only 0.11 and none is over 0.25, so they miss the bar too. Of four barriers for electrons, two came out at about half the measured value, and one at over twice it. Larger barriers are unchecked, and the gaps weren't scored.", "properties": {"barrier for electrons": {"bar": "missed, with only four measured junctions against the six needed, which were 0.18 eV off on barriers that average 0.33", "least_change_taken_as_resolved": "0.35 eV"}, "barrier for holes": {"bar": "missed, with an error in a change of 0.25 eV, or 0.09 without one junction with scandium, where predicting no change has 0.17 and the bar is half of that", "least_change_taken_as_resolved": "0.35 eV"}}, "failed": {"barrier for holes, counting one junction with scandium, which was then left out of the family": "an error in a change of 0.25 eV, against a bar of 0.09 and 0.17 for predicting no change"}}, "limits": "The atoms are at rest and the interfaces abrupt. Each layer is taken as coherent and uniform, whether or not it could be grown so. This method's gaps are mostly too small, by up to about 0.3 eV in cubic III–V compounds, 0.5 in cubic II–VI ones and 0.9 in ZnO, so it can close a narrow gap that is really open. On this polar face the layers' polarisation gives them fields. The barriers are the steps at the interfaces, without those. An alloy's small cell can split its top valence bands without any strain, which lifts its valence edge. The small cell also mixes the valleys, so the conduction edge can lie 0.3 eV above the cell's lowest level, and is then uncertain by about 0.1. The line-up is the mean over two cuts of the alloy's cell, of which the first is shown.", "definition": "A barrier is the step in energy that a carrier meets in passing from the first layer into the second, as the mean of the superlattice's two interfaces. For electrons it is the second layer's conduction edge less the first's, and for holes the first layer's valence edge less the second's.", "barriers_eV": {"HSE06": {"electrons": -0.037, "holes": 0.031}, "HSE06 with spin–orbit coupling": {"electrons": -0.037, "holes": 0.032}}, "alignment_as_calculated": "of type II, with electrons in the second layer and holes in the first, whose edges lie 3.43 eV apart, though its smaller barrier is near enough to zero for the method's error to change the type", "fields_along_0001_in_the_superlattices_layers_MV_per_cm": [0.3, 0.1], "first_layer": {"material": "In0.0625Al0.3125Ga0.625N", "cell": "one special quasirandom structure of 32 atoms", "unstrained_a_by_Vegards_law_A": 3.179, "mean_strain_in_plane_percent": 0.09, "strain_along_growth_axis_percent": 0.2, "mean_tensile_stress_in_plane_GPa": 0.6, "mean_bond_lengths_A": {"Al–N": 1.906, "Ga–N": 1.95, "In–N": 2.089}, "band_gap_eV": {"HSE06": 3.472, "HSE06 with spin–orbit coupling": 3.471}, "HSE06_valleys_above_conduction_edge_eV": {"Γ": [0.0], "U": [1.9, 1.89, 1.91], "K": [2.63], "M": [2.78, 2.75, 2.79]}, "r2SCAN_splitting_of_top_two_valence_bands_by_strain_and_the_cells_low_symmetry_eV": 0.034, "structure_before_relaxing": {"cell_A": [[6.364, 0.0, 0.0], [-3.182, 5.511, 0.0], [0.0, 0.0, 10.29]], "symbols": ["Al", "N", "Ga", "N", "Al", "N", "Ga", "N", "Ga", "N", "Ga", "N", "Al", "N", "Ga", "N", "Ga", "N", "In", "N", "Ga", "N", "Al", "N", "Ga", "N", "Ga", "N", "Al", "N", "Ga", "N"], "positions_A": [[0.0, 1.837, 1.286], [0.0, 1.837, 3.216], [1.591, 0.919, 3.859], [1.591, 0.919, 0.643], [0.0, 1.837, 6.431], [0.0, 1.837, 8.361], [1.591, 0.919, 9.004], [1.591, 0.919, 5.788], [-1.591, 4.593, 1.286], [-1.591, 4.593, 3.216], [0.0, 3.674, 3.859], [0.0, 3.674, 0.643], [-1.591, 4.593, 6.431], [-1.591, 4.593, 8.361], [0.0, 3.674, 9.004], [0.0, 3.674, 5.788], [3.182, 1.837, 1.286], [3.182, 1.837, 3.216], [4.773, 0.919, 3.859], [4.773, 0.919, 0.643], [3.182, 1.837, 6.431], [3.182, 1.837, 8.361], [4.773, 0.919, 9.004], [4.773, 0.919, 5.788], [1.591, 4.593, 1.286], [1.591, 4.593, 3.216], [3.182, 3.674, 3.859], [3.182, 3.674, 0.643], [1.591, 4.593, 6.431], [1.591, 4.593, 8.361], [3.182, 3.674, 9.004], [3.182, 3.674, 5.788]]}, "structure_after_relaxing": {"cell_A": [[6.364, 0.0, 0.0], [-3.182, 5.511, 0.0], [0.0, 0.0, 10.317]], "symbols": ["Al", "N", "Ga", "N", "Al", "N", "Ga", "N", "Ga", "N", "Ga", "N", "Al", "N", "Ga", "N", "Ga", "N", "In", "N", "Ga", "N", "Al", "N", "Ga", "N", "Ga", "N", "Al", "N", "Ga", "N"], "positions_A": [[0.009, 1.844, 1.233], [0.091, 1.895, 3.112], [1.579, 0.935, 3.863], [1.555, 0.925, 0.645], [0.009, 1.843, 6.492], [-0.024, 1.821, 8.38], [1.585, 0.907, 9.015], [1.55, 0.907, 5.845], [-1.586, 4.593, 1.286], [-1.589, 4.592, 3.252], [0.011, 3.66, 3.874], [-0.01, 3.64, 0.635], [-1.59, 4.593, 6.425], [-1.587, 4.594, 8.32], [-0.006, 3.675, 9.004], [0.006, 3.667, 5.869], [3.174, 1.841, 1.234], [3.088, 1.892, 3.177], [4.782, 0.924, 3.892], [4.812, 0.938, 0.608], [3.167, 1.842, 6.493], [3.211, 1.817, 8.44], [4.784, 0.915, 9.006], [4.809, 0.898, 6.008], [1.588, 4.583, 1.236], [1.587, 4.486, 3.172], [3.169, 3.673, 3.875], [3.195, 3.684, 0.626], [1.588, 4.581, 6.491], [1.59, 4.623, 8.384], [3.191, 3.684, 9.004], [3.173, 3.712, 5.855]]}}, "second_layer": {"material": "Al0.125Ga0.875N", "cell": "one special quasirandom structure of 32 atoms", "unstrained_a_by_Vegards_law_A": 3.172, "mean_strain_in_plane_percent": 0.32, "strain_along_growth_axis_percent": -0.09, "mean_tensile_stress_in_plane_GPa": 1.6, "mean_bond_lengths_A": {"Al–N": 1.899, "Ga–N": 1.949}, "band_gap_eV": {"HSE06": 3.467, "HSE06 with spin–orbit coupling": 3.466}, "HSE06_valleys_above_conduction_edge_eV": {"Γ": [0.0], "U": [2.03, 2.03, 2.03], "K": [2.87], "M": [2.89, 2.9, 2.89]}, "r2SCAN_splitting_of_top_two_valence_bands_by_strain_and_the_cells_low_symmetry_eV": 0.006, "structure_before_relaxing": {"cell_A": [[6.364, 0.0, 0.0], [-3.182, 5.511, 0.0], [0.0, 0.0, 10.291]], "symbols": ["Al", "N", "Ga", "N", "Ga", "N", "Ga", "N", "Ga", "N", "Al", "N", "Ga", "N", "Ga", "N", "Ga", "N", "Ga", "N", "Ga", "N", "Ga", "N", "Ga", "N", "Ga", "N", "Ga", "N", "Ga", "N"], "positions_A": [[0.0, 1.837, 1.286], [0.0, 1.837, 3.216], [1.591, 0.919, 3.859], [1.591, 0.919, 0.643], [0.0, 1.837, 6.432], [0.0, 1.837, 8.361], [1.591, 0.919, 9.004], [1.591, 0.919, 5.788], [-1.591, 4.593, 1.286], [-1.591, 4.593, 3.216], [0.0, 3.674, 3.859], [0.0, 3.674, 0.643], [-1.591, 4.593, 6.432], [-1.591, 4.593, 8.361], [0.0, 3.674, 9.004], [0.0, 3.674, 5.788], [3.182, 1.837, 1.286], [3.182, 1.837, 3.216], [4.773, 0.919, 3.859], [4.773, 0.919, 0.643], [3.182, 1.837, 6.432], [3.182, 1.837, 8.361], [4.773, 0.919, 9.004], [4.773, 0.919, 5.788], [1.591, 4.593, 1.286], [1.591, 4.593, 3.216], [3.182, 3.674, 3.859], [3.182, 3.674, 0.643], [1.591, 4.593, 6.432], [1.591, 4.593, 8.361], [3.182, 3.674, 9.004], [3.182, 3.674, 5.788]]}, "structure_after_relaxing": {"cell_A": [[6.364, 0.0, 0.0], [-3.182, 5.511, 0.0], [0.0, 0.0, 10.3]], "symbols": ["Al", "N", "Ga", "N", "Ga", "N", "Ga", "N", "Ga", "N", "Al", "N", "Ga", "N", "Ga", "N", "Ga", "N", "Ga", "N", "Ga", "N", "Ga", "N", "Ga", "N", "Ga", "N", "Ga", "N", "Ga", "N"], "positions_A": [[0.0, 1.84, 1.289], [-0.0, 1.879, 3.19], [1.584, 0.922, 3.846], [1.553, 0.937, 0.676], [0.0, 1.844, 6.422], [-0.0, 1.839, 8.37], [1.587, 0.919, 9.016], [1.589, 0.919, 5.796], [-1.587, 4.592, 1.289], [-1.556, 4.574, 3.244], [-0.0, 3.668, 3.84], [0.0, 3.633, 0.67], [-1.582, 4.589, 6.421], [-1.586, 4.593, 8.376], [-0.0, 3.671, 9.018], [-0.0, 3.671, 5.739], [3.182, 1.836, 1.28], [3.182, 1.838, 3.225], [4.78, 0.922, 3.846], [4.811, 0.937, 0.676], [3.182, 1.835, 6.431], [3.182, 1.834, 8.385], [4.777, 0.919, 9.016], [4.775, 0.919, 5.796], [1.587, 4.592, 1.289], [1.556, 4.574, 3.244], [3.182, 3.676, 3.855], [3.182, 3.677, 0.654], [1.582, 4.589, 6.421], [1.586, 4.593, 8.376], [3.182, 3.676, 9.005], [3.182, 3.674, 5.805]]}}, "superlattice_before_relaxing": {"cell_A": [[6.364, 0.0, 0.0], [-3.182, 5.511, 0.0], [0.0, 0.0, 30.926]], "symbols": ["Al", "N", "Ga", "N", "Al", "N", "Ga", "N", "Ga", "N", "Ga", "N", "Al", "N", "Ga", "N", "Ga", "N", "In", "N", "Ga", "N", "Al", "N", "Ga", "N", "Ga", "N", "Al", "N", "Ga", "N", "Al", "N", "Ga", "N", "Ga", "N", "Ga", "N", "Ga", "N", "In", "N", "Ga", "N", "Ga", "N", "Al", "N", "Ga", "N", "Ga", "N", "Ga", "N", "Ga", "N", "Al", "N", "Ga", "N", "Ga", "N", "Ga", "N", "Ga", "N", "Ga", "N", "Ga", "N", "Ga", "N", "Ga", "N", "Ga", "N", "Ga", "N", "Al", "N", "Ga", "N", "Ga", "N", "Al", "N", "Ga", "N", "Ga", "N", "Ga", "N", "Ga", "N"], "positions_A": [[0.009, 1.844, 1.233], [0.091, 1.895, 3.112], [1.579, 0.935, 3.863], [1.555, 0.925, 0.645], [0.009, 1.843, 6.492], [-0.024, 1.821, 8.38], [1.585, 0.907, 9.015], [1.55, 0.907, 5.845], [-1.586, 4.593, 1.286], [-1.589, 4.592, 3.252], [0.011, 3.66, 3.874], [-0.01, 3.64, 0.635], [-1.59, 4.593, 6.425], [-1.587, 4.594, 8.32], [-0.006, 3.675, 9.004], [0.006, 3.667, 5.869], [3.174, 1.841, 1.234], [3.088, 1.892, 3.177], [4.782, 0.924, 3.892], [4.812, 0.938, 0.608], [3.167, 1.842, 6.493], [3.211, 1.817, 8.44], [4.784, 0.915, 9.006], [4.809, 0.898, 6.008], [1.588, 4.583, 1.236], [1.587, 4.486, 3.172], [3.169, 3.673, 3.875], [3.195, 3.684, 0.626], [1.588, 4.581, 6.491], [1.59, 4.623, 8.384], [3.191, 3.684, 9.004], [3.173, 3.712, 5.855], [0.009, 1.844, 11.55], [0.091, 1.895, 13.429], [1.579, 0.935, 14.18], [1.555, 0.925, 10.962], [-1.586, 4.593, 11.603], [-1.589, 4.592, 13.569], [0.011, 3.66, 14.191], [-0.01, 3.64, 10.952], [3.174, 1.841, 11.551], [3.088, 1.892, 13.494], [4.782, 0.924, 14.209], [4.812, 0.938, 10.925], [1.588, 4.583, 11.553], [1.587, 4.486, 13.488], [3.169, 3.673, 14.192], [3.195, 3.684, 10.943], [0.0, 1.84, 16.764], [0.0, 1.879, 18.665], [1.584, 0.922, 19.321], [1.553, 0.937, 16.151], [0.0, 1.844, 21.897], [0.0, 1.839, 23.845], [1.587, 0.919, 24.491], [1.589, 0.919, 21.271], [-1.587, 4.592, 16.765], [-1.556, 4.574, 18.72], [0.0, 3.668, 19.315], [0.0, 3.633, 16.145], [-1.582, 4.589, 21.896], [-1.586, 4.593, 23.851], [0.0, 3.671, 24.493], [0.0, 3.671, 21.214], [3.182, 1.836, 16.755], [3.182, 1.838, 18.7], [4.78, 0.922, 19.321], [4.811, 0.937, 16.151], [3.182, 1.835, 21.906], [3.182, 1.834, 23.86], [4.777, 0.919, 24.491], [4.775, 0.919, 21.271], [1.587, 4.592, 16.765], [1.556, 4.574, 18.72], [3.182, 3.676, 19.33], [3.182, 3.677, 16.13], [1.582, 4.589, 21.896], [1.586, 4.593, 23.851], [3.182, 3.676, 24.48], [3.182, 3.674, 21.28], [0.0, 1.84, 27.065], [0.0, 1.879, 28.965], [1.584, 0.922, 29.621], [1.553, 0.937, 26.451], [-1.587, 4.592, 27.065], [-1.556, 4.574, 29.02], [0.0, 3.668, 29.615], [0.0, 3.633, 26.445], [3.182, 1.836, 27.055], [3.182, 1.838, 29.0], [4.78, 0.922, 29.621], [4.811, 0.937, 26.451], [1.587, 4.592, 27.065], [1.556, 4.574, 29.02], [3.182, 3.676, 29.63], [3.182, 3.677, 26.43]]}, "superlattice_after_relaxing": {"cell_A": [[6.364, 0.0, 0.0], [-3.182, 5.511, 0.0], [0.0, 0.0, 30.926]], "symbols": ["Al", "N", "Ga", "N", "Al", "N", "Ga", "N", "Ga", "N", "Ga", "N", "Al", "N", "Ga", "N", "Ga", "N", "In", "N", "Ga", "N", "Al", "N", "Ga", "N", "Ga", "N", "Al", "N", "Ga", "N", "Al", "N", "Ga", "N", "Ga", "N", "Ga", "N", "Ga", "N", "In", "N", "Ga", "N", "Ga", "N", "Al", "N", "Ga", "N", "Ga", "N", "Ga", "N", "Ga", "N", "Al", "N", "Ga", "N", "Ga", "N", "Ga", "N", "Ga", "N", "Ga", "N", "Ga", "N", "Ga", "N", "Ga", "N", "Ga", "N", "Ga", "N", "Al", "N", "Ga", "N", "Ga", "N", "Al", "N", "Ga", "N", "Ga", "N", "Ga", "N", "Ga", "N"], "positions_A": [[0.015, 1.855, 1.238], [0.093, 1.899, 3.112], [1.576, 0.931, 3.86], [1.552, 0.93, 0.641], [0.005, 1.839, 6.481], [-0.027, 1.818, 8.365], [1.583, 0.904, 8.999], [1.546, 0.902, 5.838], [-1.581, 4.589, 1.268], [-1.589, 4.59, 3.238], [0.007, 3.66, 3.875], [-0.009, 3.634, 0.579], [-1.593, 4.59, 6.418], [-1.589, 4.59, 8.308], [-0.007, 3.672, 8.988], [0.003, 3.665, 5.863], [3.164, 1.844, 1.25], [3.084, 1.891, 3.185], [4.783, 0.921, 3.879], [4.809, 0.94, 0.673], [3.166, 1.838, 6.48], [3.209, 1.814, 8.424], [4.782, 0.912, 8.988], [4.808, 0.895, 5.995], [1.58, 4.57, 1.234], [1.582, 4.481, 3.168], [3.168, 3.674, 3.869], [3.19, 3.679, 0.629], [1.586, 4.58, 6.48], [1.588, 4.62, 8.369], [3.188, 3.68, 8.989], [3.172, 3.711, 5.846], [0.007, 1.838, 11.526], [0.088, 1.886, 13.401], [1.576, 0.932, 14.157], [1.554, 0.921, 10.942], [-1.588, 4.59, 11.582], [-1.59, 4.591, 13.546], [0.007, 3.652, 14.155], [-0.011, 3.637, 10.935], [3.174, 1.835, 11.532], [3.09, 1.883, 13.471], [4.783, 0.921, 14.198], [4.81, 0.933, 10.903], [1.587, 4.581, 11.536], [1.586, 4.487, 13.471], [3.171, 3.667, 14.158], [3.192, 3.679, 10.926], [0.013, 1.847, 16.809], [0.015, 1.889, 18.699], [1.588, 0.92, 19.344], [1.547, 0.942, 16.138], [0.001, 1.848, 21.905], [0.003, 1.844, 23.852], [1.589, 0.925, 24.497], [1.592, 0.921, 21.289], [-1.588, 4.59, 16.754], [-1.552, 4.575, 18.719], [0.001, 3.673, 19.341], [0.001, 3.623, 16.13], [-1.58, 4.594, 21.914], [-1.583, 4.598, 23.865], [0.004, 3.675, 24.498], [-0.001, 3.678, 21.232], [3.163, 1.843, 16.795], [3.175, 1.846, 18.732], [4.784, 0.925, 19.323], [4.811, 0.936, 16.315], [3.186, 1.838, 21.914], [3.185, 1.838, 23.867], [4.781, 0.924, 24.497], [4.778, 0.924, 21.276], [1.584, 4.569, 16.803], [1.559, 4.565, 18.751], [3.189, 3.681, 19.353], [3.177, 3.673, 16.121], [1.585, 4.597, 21.904], [1.589, 4.599, 23.858], [3.183, 3.68, 24.486], [3.187, 3.68, 21.298], [0.002, 1.843, 27.064], [0.0, 1.881, 28.961], [1.583, 0.921, 29.617], [1.556, 0.943, 26.454], [-1.584, 4.597, 27.061], [-1.552, 4.578, 29.012], [-0.002, 3.669, 29.61], [0.004, 3.636, 26.449], [3.185, 1.838, 27.059], [3.185, 1.837, 29.005], [4.785, 0.927, 29.633], [4.814, 0.942, 26.454], [1.589, 4.598, 27.069], [1.556, 4.579, 29.025], [3.189, 3.681, 29.617], [3.183, 3.681, 26.436]]}, "run_times": ["r²SCAN+rVV10 relaxation of a strained layer in VASP, 2 runs (32 atoms): 1,412 to 1,830 s each on 16 vCPUs (AMD EPYC).", "r²SCAN and HSE06 levels of a strained layer in VASP, 2 runs (32 atoms): 2,376 to 2,691 s each on 16 vCPUs (AMD EPYC, Intel Xeon).", "r²SCAN levels of a strained layer, without and with spin–orbit coupling, in VASP, 2 runs (32 atoms): 722 to 847 s each on 16 vCPUs (AMD EPYC, Intel Xeon).", "r²SCAN relaxation of the superlattice in VASP, 2 runs (96 atoms): 1,737 to 3,948 s each on 60 vCPUs (AMD EPYC)."]}